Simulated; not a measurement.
{"material": "amorphous SiO₂/largely crystalline HfO₂ with an oxide layer of 50% Ca and 50% Sc", "family": "dipole layers between amorphous silica and largely crystalline hafnia", "design": {"dopant": "Sc", "codopant": "Ca", "share": 50}, "added_cations_1e14_per_cm2": {"Ca": 3.63, "Sc": 3.63}, "method": "Learned potentials made this structure. NEP89 quenched the two films, and PET-MAD relaxed them, and then, with every mass set to 25 u, melted the middle of the stack at 5000 K, held it at 3200 K for 4.5 ps, cooled it to 1400 K in 9 ps and then to 100 K, and relaxed it. r²SCAN at 500 eV (PAW, Γ point, dipole correction) then relaxed it for up to 12 steps, towards 0.12 eV/Å. Atoms tagged 0 stayed where the potentials put them, and those tagged 2 moved as one body. The undoped stacks' and crystalline oxides' values were calculated beforehand in the DFT code, with the same PAW files. A threshold shift is the vacuum step of a blank, which is the same stack with a layer of HfO₂, less this stack's.", "check_against_measurements": "This method missed its check: for six elements, differences between mean shifts were 0.32 V off, where 0.25 was allowed and predicting no change gives 0.44. That supports a large change's direction, and not its size. The other quantities are unchecked. No measured shift was compared for Ca. Measured with Sc alone, in other stacks: −0.05 V for a whole film of its oxide, with fixed charge taken out (Adachi et al., ECS Transactions 11(4), 157, 2007).", "limits": "There is no silicon channel, gate metal or fixed charge, and the layer was put at the interface by hand. The potentials have no explicit long-range electrostatics. PET-MAD's energies favour large dipoles more than r²SCAN's do, so it probably exaggerates differences between layers. The slab's free faces can set its gap. The melt's height is fixed by an assumed volume for each oxide, which the added thickness mostly repeats.", "note": "This is one small glass. Its step scatters from glass to glass by 0.6 to 1.2 V, depending on the layer, so only the mean of many is a prediction. A state's shares are as the DFT code divides it among the atoms, and another division would give other shares.", "zero_of_the_shifts": "The blank only adds HfO₂ to HfO₂, which should shift nothing, yet its vacuum step lies 0.26 ± 0.05 V from that of the stack with no layer, for an unknown cause. So the zero of these shifts is unsure by about that much, and those from the blank were mostly more negative than the measured ones.", "threshold_shift_of_all_cells_V": {"mean": -0.496, "standard_error": 0.076, "cells": 128, "mean_from_the_stack_with_no_layer": -0.231}, "r2SCAN": {"vacuum_step_hafnia_less_silica_eV": -0.554, "slab_gap_eV": 4.113, "highest_filled_state_shares": {"O": 0.93, "Si": 0.0, "Hf": 0.03, "Sc": 0.03, "Ca": 0.0}, "lowest_empty_state_shares": {"O": 0.4, "Si": 0.0, "Hf": 0.57, "Sc": 0.03, "Ca": 0.0}, "threshold_shift_V": -0.18, "largest_force_left_eV_per_angstrom": 0.094, "dopants": {"Ca": {"effective_coordination_number": 4.23, "oxygen_bond_angstrom": 2.325, "share_of_its_oxygens_on_Si": 0.6, "share_of_its_oxygens_on_Hf": 0.47}, "Sc": {"effective_coordination_number": 5.01, "oxygen_bond_angstrom": 2.069, "share_of_its_oxygens_on_Si": 0.22, "share_of_its_oxygens_on_Hf": 0.78}}, "Si_O_Si_bridges": 44, "oxygens_on_one_Si": 8, "O_O_bonds": 0}, "structure_from_the_learned_potentials": {"cell_angstrom": [10.5, 10.5, 29.0], "elements": "O O Si O O O O O O O Si O O O Si Si O O Si Si O O Si Si O O Si O Si Si O Si Si Si Si Si O Si Si O Si O Si O O O O O Si O O O O O O Si O O O O O O O Si O O Si O O O O O O Hf Hf Hf O O O Hf O O O O O Hf O O O Hf Hf Hf O O O Hf O O O O O Hf O O O O O O O Hf O O O O Hf O Hf O O Hf Hf O O O Hf O O O O O Hf O Hf Hf Hf Hf O Hf O O O Hf O Hf Sc Ca Ca Sc O O O O O O Ca Ca O O Sc O Sc O", "tags": "101000101101001011110110100000111000111111111010111100001000001000010111221122212111221111121222212112122121221211111212211122222221111211122221111111111111111111", "positions_angstrom": [[8.675, 8.718, 10.297], [10.096, 2.97, 6.271], [5.233, 1.687, 11.201], [10.276, 7.886, 8.394], [8.275, 9.634, 7.751], [0.673, 5.413, 7.513], [8.184, 4.497, 10.647], [6.567, 9.819, 5.606], [1.198, 6.42, 9.984], [9.376, 2.113, 10.869], [7.968, 6.648, 6.62], [7.944, 2.561, 13.036], [10.433, 0.871, 7.816], [6.603, 4.826, 8.612], [6.442, 8.135, 13.278], [10.237, 1.318, 6.261], [1.712, 5.716, 14.738], [6.569, 1.581, 15.144], [6.537, 2.405, 13.806], [1.588, 5.058, 10.794], [8.426, 7.992, 5.764], [3.619, 2.127, 11.17], [5.592, 5.253, 13.024], [3.906, 7.888, 8.17], [3.252, 9.742, 11.954], [9.047, 0.356, 5.637], [1.273, 0.52, 8.647], [5.052, 3.951, 6.791], [8.095, 9.594, 6.138], [8.754, 8.41, 8.703], [5.768, 5.102, 11.395], [4.531, 9.338, 11.08], [3.054, 2.722, 9.761], [2.573, 0.771, 6.107], [4.541, 2.48, 7.241], [5.128, 10.182, 6.271], [5.36, 0.184, 10.609], [9.078, 1.622, 12.393], [8.956, 9.146, 11.86], [8.021, 8.287, 12.892], [6.635, 4.324, 10.219], [5.54, 8.385, 11.95], [2.604, 4.925, 13.669], [2.731, 4.295, 9.942], [2.047, 5.541, 12.222], [2.347, 10.496, 7.542], [5.466, 1.704, 12.797], [4.578, 6.407, 8.021], [9.472, 3.595, 10.269], [0.275, 4.188, 10.993], [6.451, 6.507, 13.624], [6.232, 2.751, 10.47], [7.896, 7.128, 8.189], [5.435, 1.147, 6.953], [3.135, 2.264, 6.445], [9.962, 4.317, 7.233], [8.444, 0.157, 12.146], [4.354, 2.448, 8.848], [2.32, 7.533, 7.931], [6.473, 6.124, 6.263], [8.878, 5.3, 6.51], [1.109, 0.936, 5.426], [4.055, 8.463, 9.726], [0.96, 6.769, 8.407], [9.624, 3.639, 8.68], [4.681, 8.892, 7.157], [5.628, 5.337, 7.414], [1.751, 2.002, 9.22], [3.78, 10.468, 5.347], [10.407, 8.94, 12.511], [4.114, 5.531, 13.523], [1.08, 10.059, 9.868], [5.854, 5.627, 21.642], [7.109, 2.125, 23.223], [10.41, 2.027, 15.637], [6.307, 2.173, 19.612], [8.577, 5.629, 21.829], [5.855, 2.126, 21.641], [5.817, 0.376, 23.598], [3.418, 7.384, 18.491], [5.815, 7.382, 23.598], [1.996, 3.916, 19.734], [4.76, 0.498, 19.747], [1.992, 7.35, 19.904], [0.562, 3.878, 23.59], [9.694, 7.378, 22.116], [1.407, 3.394, 16.337], [10.082, 5.578, 18.025], [4.776, 3.728, 19.777], [3.37, 0.136, 18.234], [8.742, 0.438, 18.163], [7.111, 9.124, 23.223], [2.674, 2.067, 18.125], [3.33, 2.128, 21.838], [5.858, 9.122, 21.64], [9.692, 3.877, 22.115], [0.563, 0.377, 23.591], [7.242, 7.493, 19.375], [8.579, 9.126, 21.83], [4.689, 8.965, 18.008], [1.939, 0.29, 19.754], [4.441, 7.38, 22.128], [2.139, 8.99, 17.947], [8.259, 7.376, 23.646], [3.004, 3.878, 23.65], [4.72, 5.804, 18.123], [5.816, 3.88, 23.599], [9.999, 3.827, 19.974], [8.256, 3.878, 23.642], [1.854, 9.126, 23.223], [9.964, 0.388, 19.931], [0.562, 7.377, 23.591], [7.319, 0.367, 19.838], [9.248, 0.447, 16.076], [6.2, 5.658, 19.465], [1.574, 1.005, 15.179], [0.976, 2.116, 19.511], [0.605, 5.622, 21.634], [9.951, 7.308, 19.944], [1.855, 5.625, 23.222], [7.111, 5.628, 23.223], [4.18, 0.618, 16.429], [4.75, 7.426, 20.059], [9.014, 7.146, 16.044], [9.692, 0.378, 22.118], [3.327, 9.13, 21.838], [3.003, 0.378, 23.653], [3.328, 5.629, 21.836], [0.602, 2.125, 21.636], [8.258, 0.376, 23.645], [4.443, 0.378, 22.129], [10.186, 2.055, 17.913], [8.829, 7.217, 18.057], [0.738, 9.097, 19.518], [6.141, 9.223, 19.433], [4.444, 3.88, 22.126], [2.173, 5.756, 17.845], [3.472, 4.089, 18.195], [4.339, 3.565, 16.568], [0.604, 9.123, 21.636], [8.575, 2.127, 21.829], [1.856, 2.127, 23.222], [3.002, 7.378, 23.651], [0.864, 5.6, 19.593], [0.588, 5.13, 16.226], [9.648, 8.995, 14.948], [1.604, 8.462, 11.184], [8.748, 3.81, 18.313], [10.315, 1.705, 13.416], [6.106, 9.0, 14.567], [7.505, 5.493, 17.813], [6.184, 4.023, 13.94], [2.683, 3.308, 13.811], [7.302, 3.933, 19.846], [7.628, 5.347, 15.523], [2.04, 1.164, 12.917], [9.386, 3.919, 15.88], [7.513, 2.151, 17.991], [5.98, 10.381, 15.993], [7.128, 9.72, 17.577], [3.057, 2.321, 15.77], [9.786, 9.064, 18.059]]}, "structure_after_r2SCAN": {"cell_angstrom": [10.5, 10.5, 29.0], "elements": "O O Si O O O O O O O Si O O O Si Si O O Si Si O O Si Si O O Si O Si Si O Si Si Si Si Si O Si Si O Si O Si O O O O O Si O O O O O O Si O O O O O O O Si O O Si O O O O O O Hf Hf Hf O O O Hf O O O O O Hf O O O Hf Hf Hf O O O Hf O O O O O Hf O O O O O O O Hf O O O O Hf O Hf O O Hf Hf O O O Hf O O O O O Hf O Hf Hf Hf Hf O Hf O O O Hf O Hf Sc Ca Ca Sc O O O O O O Ca Ca O O Sc O Sc O", "tags": "101000101101001011110110100000111000111111111010111100001000001000010111221122212111221111121222212112122121221211111212211122222221111211122221111111111111111111", "positions_angstrom": [[8.714, 8.7, 10.287], [10.096, 2.97, 6.271], [5.275, 1.641, 11.11], [10.276, 7.886, 8.394], [8.275, 9.634, 7.751], [0.673, 5.413, 7.513], [8.191, 4.478, 10.647], [6.567, 9.819, 5.606], [1.177, 6.413, 9.966], [9.434, 2.082, 10.756], [7.968, 6.648, 6.62], [8.02, 2.541, 12.897], [10.433, 0.871, 7.816], [6.603, 4.826, 8.612], [6.588, 8.022, 13.117], [10.237, 1.318, 6.261], [1.808, 5.759, 14.545], [6.748, 1.439, 14.975], [6.632, 2.324, 13.69], [1.607, 5.059, 10.758], [8.426, 7.992, 5.764], [3.655, 2.072, 11.118], [5.654, 5.173, 12.944], [3.906, 7.888, 8.17], [3.396, 9.659, 11.945], [9.047, 0.356, 5.637], [1.273, 0.52, 8.647], [5.052, 3.951, 6.791], [8.095, 9.594, 6.138], [8.754, 8.41, 8.703], [5.722, 5.013, 11.314], [4.649, 9.287, 11.029], [3.054, 2.707, 9.748], [2.573, 0.771, 6.107], [4.541, 2.48, 7.241], [5.128, 10.182, 6.271], [5.406, 0.148, 10.496], [9.148, 1.586, 12.278], [9.077, 9.12, 11.839], [8.176, 8.219, 12.841], [6.652, 4.275, 10.183], [5.733, 8.314, 11.76], [2.721, 4.932, 13.527], [2.712, 4.272, 9.887], [2.214, 5.618, 12.092], [2.347, 10.496, 7.542], [5.538, 1.634, 12.698], [4.578, 6.407, 8.021], [9.495, 3.6, 10.268], [0.28, 4.22, 11.021], [6.622, 6.392, 13.42], [6.29, 2.689, 10.381], [7.896, 7.128, 8.189], [5.435, 1.147, 6.953], [3.135, 2.264, 6.445], [9.962, 4.317, 7.233], [8.525, 0.118, 12.083], [4.354, 2.448, 8.848], [2.32, 7.533, 7.931], [6.473, 6.124, 6.263], [8.878, 5.3, 6.51], [1.109, 0.936, 5.426], [4.061, 8.436, 9.71], [0.96, 6.769, 8.407], [9.624, 3.639, 8.68], [4.681, 8.892, 7.157], [5.628, 5.337, 7.414], [1.746, 2.002, 9.205], [3.78, 10.468, 5.347], [10.555, 8.951, 12.444], [4.229, 5.552, 13.517], [1.131, 10.074, 9.891], [6.113, 5.481, 21.277], [7.368, 1.979, 22.859], [10.587, 1.936, 15.398], [6.54, 2.025, 19.259], [8.836, 5.484, 21.464], [6.114, 1.98, 21.277], [6.076, 0.231, 23.234], [3.657, 7.263, 18.114], [6.074, 7.236, 23.233], [2.254, 3.793, 19.381], [5.003, 0.358, 19.385], [2.247, 7.231, 19.543], [0.821, 3.732, 23.225], [9.952, 7.232, 21.752], [1.591, 3.317, 16.046], [10.271, 5.425, 17.768], [5.022, 3.597, 19.387], [3.595, 0.014, 17.893], [8.971, 0.278, 17.844], [7.37, 8.978, 22.859], [2.886, 1.942, 17.773], [3.588, 1.982, 21.473], [6.116, 8.977, 21.275], [9.95, 3.732, 21.751], [0.822, 0.231, 23.226], [7.476, 7.335, 19.075], [8.838, 8.981, 21.465], [4.943, 8.859, 17.625], [2.178, 0.152, 19.408], [4.7, 7.234, 21.763], [2.379, 8.864, 17.571], [8.517, 7.23, 23.282], [3.262, 3.732, 23.285], [4.943, 5.676, 17.748], [6.074, 3.734, 23.234], [10.256, 3.66, 19.622], [8.515, 3.732, 23.277], [2.113, 8.981, 22.859], [10.202, 0.209, 19.57], [0.82, 7.232, 23.226], [7.552, 0.213, 19.492], [9.439, 0.331, 15.776], [6.416, 5.5, 19.1], [1.724, 0.861, 14.9], [1.225, 1.998, 19.163], [0.864, 5.476, 21.269], [10.198, 7.202, 19.585], [2.114, 5.48, 22.857], [7.369, 5.482, 22.858], [4.356, 0.508, 16.097], [4.984, 7.298, 19.679], [9.37, 6.914, 15.758], [9.951, 0.233, 21.753], [3.586, 8.984, 21.473], [3.261, 0.232, 23.288], [3.586, 5.483, 21.471], [0.86, 1.98, 21.271], [8.517, 0.23, 23.28], [4.702, 0.233, 21.764], [10.408, 1.907, 17.595], [9.053, 7.086, 17.766], [0.995, 8.963, 19.152], [6.377, 9.063, 19.091], [4.702, 3.734, 21.762], [2.384, 5.646, 17.497], [3.686, 3.98, 17.815], [4.52, 3.433, 16.183], [0.863, 8.977, 21.271], [8.834, 1.981, 21.465], [2.115, 1.981, 22.857], [3.26, 7.232, 23.286], [1.124, 5.469, 19.25], [0.7, 5.051, 15.967], [10.168, 8.867, 14.948], [1.748, 8.407, 11.136], [8.969, 3.66, 17.97], [10.425, 1.712, 13.229], [6.106, 8.832, 14.383], [7.721, 5.374, 17.471], [6.247, 3.932, 13.826], [2.758, 3.318, 13.555], [7.539, 3.786, 19.485], [7.872, 5.253, 15.214], [2.059, 1.026, 12.671], [9.532, 3.778, 15.656], [7.748, 1.98, 17.651], [6.149, 10.208, 15.776], [7.421, 9.475, 17.266], [3.218, 2.192, 15.45], [10.081, 8.908, 17.63]]}, "run_times": ["melt and quench of 2 cells with the learned potential PET-MAD, 64 runs (162 atoms): 2,606 to 8,072 s each on 4 vCPUs (AMD EPYC, Intel Xeon).", "r²SCAN relaxation, 128 runs (162 atoms): 84 to 991 s each on 16 vCPUs (AMD EPYC, Intel Xeon).", "HSE06 single point, 4 runs (162 atoms): 425 to 813 s each on 16 vCPUs (AMD EPYC, Intel Xeon)."]}